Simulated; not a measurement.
{"formula": "PdBi", "space_group": "P2_1/c", "property": "relaxed structure and formation energy", "method": {"name": "r²SCAN", "program": "dft", "known_error": "On compounds other than oxides and halides in our tests, it missed measured formation enthalpies by 0.06 eV per atom and volumes by 1.6% on average. Its competing phases and elements may have used one too. Put on one zero, their energies agreed within 0.13 meV per atom in nine of ten, but about one magnetic run in fifty ended in another state."}, "notes": ["The values with spin–orbit coupling rest on a further run, with no atom moved. All the others leave it out. In our tests on four compounds of Pb, formation energies lay 0.12 eV per atom below measured enthalpies on average without the coupling, and 0.03 below with it.", "The hull is built from a list of measured and predicted phases of these elements, in the same method. Most of those were relaxed by a learned potential and then loosely by DFT, which in a few left the potential's cell as it was.", "In our tests the cohesive energies of 22 transition metals missed by 0.4 eV per atom on average, and a compound carries its elements' errors in proportion.", "Without spin–orbit coupling, which lowers free atoms of Tl, Pb, Bi and Po, the cohesive energy is too high.", "The states at the Fermi level are averaged over about 0.1 eV.", "A label such as Pd1 counts that element's sites, in the structure's order.", "A real form can lie above another if it is made at high pressure or temperature. DFT can also misrank two forms, as r²SCAN puts rutile above anatase, and hcp Co above bcc."], "caution": "Some of these results are doubtful; see the notes after them.", "values": {"formation_energy_eV_per_atom": -0.261, "energy_above_hull_meV_per_atom": 37, "cohesive_energy_eV_per_atom": 3.45, "band_gap_eV": 0.0, "states_at_fermi_level_per_eV_per_atom": 0.44, "unenhanced_sommerfeld_coefficient_mJ_per_K2_per_mol_of_atoms": 1.04, "density_g_per_cm3": 12.23, "volume_Å3_per_atom": 21.42, "magnetic_order": "none", "formation_energy_with_spin_orbit_eV_per_atom": -0.194, "band_gap_with_spin_orbit_eV": 0.0, "states_at_fermi_level_with_spin_orbit_per_eV_per_atom": 0.52, "dimensions_of_bonding": 3, "is_polar": false, "nearest_neighbours_Å": {"Pd–Bi": 2.85, "Pd–Pd": 2.88}, "neighbours": {"Pd1": "3 Pd (1 at 2.88, 1 at 2.90 and 1 at 3.06 Å) and 7 Bi at 2.89 to 3.07 Å", "Pd2": "7 Bi (6 at 2.85 to 2.98 and 1 at 3.40 Å) and 3 Pd (1 at 2.88, 1 at 2.92 and 1 at 3.06 Å)", "Bi1": "7 Pd at 2.87 to 2.99 Å", "Bi2": "7 Pd at 2.85 to 3.40 Å"}, "shortest_distances_of_other_pairs_Å": {"Bi–Bi": 3.51}, "lowest_mixture_of_other_formulas": [{"formula": "Pd3Bi4", "space_group": "C2/m", "share_of_atoms": 0.583, "formation_energy_eV_per_atom": -0.245, "structure_is_from": "Alexandria"}, {"formula": "Pd3Bi2", "space_group": "Ibam", "share_of_atoms": 0.417, "formation_energy_eV_per_atom": -0.262, "structure_is_from": "Alexandria"}], "energy_above_that_mixture_meV_per_atom": -9}, "measured": ["Measured on BiPd (monoclinic, P21): Sommerfeld coefficient 2.27 mJ/(K²·mol of atoms) (single crystal, specific heat).", "Measured on BiPd (orthorhombic, Cmc21): band gap 0 eV (a metal, no gap).", "Measured on PdBi (sobolevskite, P63/mmc): density 11.88 g/cm³ (X-ray density).", "Measured on BiPd (P63/mmc): volume 22.04 Å³/atom (diffraction)."], "structure": {"cell": {"a": 5.65, "b": 10.792, "c": 5.708, "beta": 100.09}, "sites": [["Pd", "4e", 0.1, 0.0813, 0.34], ["Pd", "4e", 0.3306, 0.5902, 0.5667], ["Bi", "4e", 0.1483, 0.1424, 0.8555], ["Bi", "4e", 0.3816, 0.6393, 0.0877]], "relaxed_in": "r²SCAN", "before_relaxation": {"source": "a calculated one from the Materials Project", "space_group": "P2_1", "cell": {"a": 5.734, "b": 10.852, "c": 5.75, "beta": 101.1}, "sites": [["Pd", "2a", 0.0937, 0, 0.0878], ["Pd", "2a", 0.0977, 0.3362, 0.5914], ["Pd", "2a", 0.3295, 0.829, 0.824], ["Pd", "2a", 0.3427, 0.505, 0.3322], ["Bi", "2a", 0.1405, 0.0622, 0.6032], ["Bi", "2a", 0.1493, 0.2746, 0.1053], ["Bi", "2a", 0.3833, 0.7787, 0.3436], ["Bi", "2a", 0.3869, 0.5569, 0.8486]]}}, "notes_on_the_results": {"notes": ["DFT reaches this structure both by itself and after a learned potential has taken the relaxation's first steps. No distortion of lower symmetry was looked for, except any that an order of spins or orbitals brings, so the crystal may be unstable against one.", "The crystal's relaxation began in space group P2_1 with 16 atoms in the primitive cell, and ended within 0.03 Å of the higher symmetry of space group P2_1/c.", "The formation energy is relative to fcc Pd (ferromagnetic in r²SCAN, unlike the real metal; the moments lower it by about 10 meV per atom) and rhombohedral Bi.", "The crystal lies 37 meV per atom above another structure of this formula, a measured one (COD 9004224) in space group P6_3/mmc. That structure has a formation energy of −0.298 eV per atom and 22.7 Å³ per atom, and is listed with 4 atoms in its primitive cell. On its own mesh of k-points, that structure's gap is zero in r²SCAN.", "The relaxed crystal is itself among the listed phases, one from the Materials Project, and the Materials Project or the COD lists a sample in that entry's space group, which needn't be the relaxed crystal's.", "No lower state came from starting with parallel spins."]}, "run_times": {"relaxation_and_ground_state": ["The learned potential PET-MAD, first guess at the structure, which DFT may not use (16 atoms): 15 s on 4 vCPUs (AMD EPYC).", "r²SCAN single point, 2 runs (16 atoms, 32 k-points, spin-polarised): 34 to 58 s each on 4 vCPUs (AMD EPYC).", "r²SCAN single point, 3 runs (16 atoms, 108 k-points, light settings): from 19 s to 35 s (spin-polarised) on 16 vCPUs (AMD EPYC), summing to 81 s.", "r²SCAN relaxation, 3 runs (16 atoms): from 42 s (48 k-points, 4 steps) to 75 s (270 k-points, 4 steps) on 16 vCPUs, summing to 2.8 min.", "r²SCAN single point with band energies (16 atoms, 144 k-points, bands at 220 k-points): 81 s on 16 vCPUs (AMD EPYC).", "r²SCAN single point with density of states (16 atoms, 60 k-points, 480-point k-mesh for the density of states): 45 s on 16 vCPUs (AMD EPYC).", "r²SCAN+SOC single point with density of states (16 atoms, 60 k-points, 480-point k-mesh for the density of states): 3.1 min on 16 vCPUs (AMD EPYC).", "Together these used 2.6 vCPU-hours."]}}